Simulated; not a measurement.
{"formula": "Ba3Cr2MoO9", "space_group": "P6_3/mmc", "property": "orbital make-up of the electronic states", "method": {"name": "r²SCAN+U (U = 1 eV on Cr and 2.7 eV on Mo), with Löwdin's projections of the states", "program": "our DFT code", "known_error": "In our tests on eleven compounds of Cr to Ni, VASP's U, which acts on other orbitals than our DFT code's, gave the d states 1 to 9 points more of the valence edge, in one made the lowest empty state another band's, and moved the d states' centre up by up to 0.4 eV and the anion's p down by up to 0.6 in the five where those were compared, while another choice of orbitals often changes a share by 10 to 60% of itself."}, "notes": ["Our DFT code projects the states on free atoms' orbitals, made orthogonal by Löwdin's method, and our own script averages over energy, so counts and shares are approximate.", "A shell's centre is the mean energy of the middle 80% of its filled states, over all its element's atoms, and its marks are the means around their 10% and 90% points. Its count includes its share of the bonds, so a formally empty shell has one too.", "What a shell has below the lowest energy that is counted, as in the 2s bands of N, O and F, is left out, so its count can be short.", "Energies are from the valence-band top, and states are counted down to −12 eV, or −17 for Ba 5p. A shell may have gaps between its marks, so its centre is a mean and needn't be a level. Weight in a distant band can pull a mark far out, and the centre too.", "The U lowers the filled states of the shell that it acts on and raises the empty ones, so these figures depend on its size.", "The shares of the highest filled and the lowest empty state are means over any states that are degenerate with them. Those within 0.3 eV can differ, since a flatter band nearby can outweigh that state.", "The rest of the states lies in shells that aren't named, such as most elements' outer s, or in no orbital, as between the atoms. Most metals' empty p shells aren't projected on, so their neighbours' counts and shares take in part of that weight.", "The empty d shell of Ba is projected on for the shares, and not for the counts.", "The d shell of Ba is wide enough to take in part of the neighbours' states, so its weight in the filled states can be too high.", "These states are calculated without spin–orbit coupling, which would split Ba 5p.", "The remaining notes are on the crystal's structure and ground state.", "In our tests on oxides, the gap in r²SCAN with a U missed measured ones by 0.5 eV on average, and was about as often too wide as too narrow.", "r²SCAN+U can choose the wrong magnetic order, or give one to a crystal that really has none."], "structure": {"cell": {"a": 5.702, "c": 13.991}, "sites": [["Ba", "2b", 0, 0, 0.25], ["Ba", "4f", "1/3", "2/3", 0.1007], ["Cr", "4f", "1/3", "2/3", 0.6597], ["Mo", "2a", 0, 0, 0], ["O", "6h", 0.5162, 0.0324, 0.25], ["O", "12k", 0.1608, 0.3216, 0.5783]], "relaxed_in": "r²SCAN+U (U = 1 eV on Cr and 2.7 eV on Mo)", "starting_structure": "a calculated one from the Materials Project"}, "values": {"filled_shells": {"Ba 5p": {"electrons_per_atom": 5.9, "centre_eV": -11.22, "lower_mark_eV": -11.6, "upper_mark_eV": -9.6}, "Cr 3d": {"electrons_per_atom": 4.1, "centre_eV": -2.18, "lower_mark_eV": -4.7, "upper_mark_eV": -0.2}, "Mo 4d": {"electrons_per_atom": 3.4, "centre_eV": -5.22, "lower_mark_eV": -6.3, "upper_mark_eV": -3.1}, "O 2p": {"electrons_per_atom": 5.1, "centre_eV": -3.05, "lower_mark_eV": -5.5, "upper_mark_eV": -1.2}}, "shares_within_0.3_eV_of_the_valence_band_top_percent": {"Cr 3d": 57, "O 2p": 37, "Ba 5d": 2, "Mo 4d": 1, "the rest": 3}, "shares_within_0.3_eV_of_the_conduction_band_bottom_percent": {"Mo 4d": 56, "O 2p": 27, "Cr 3d": 7, "Ba 5d": 5, "the rest": 4}, "shares_of_the_highest_filled_state_percent": {"Cr 3d": 57, "O 2p": 40, "Ba 5d": 1, "the rest": 2}, "shares_of_the_lowest_empty_state_percent": {"Mo 4d": 59, "O 2p": 23, "Cr 3d": 10, "Ba 5d": 4, "the rest": 5}}, "ground_state": {"method": "r²SCAN+U", "program": "our DFT code", "energy_above_hull_meV_per_atom": 0, "magnetic_order": "antiferromagnetic"}, "notes_on_the_results": {"notes": ["The highest energy at which Ba 5p holds most of the states is −10.70 eV, and the next band begins 4.20 eV above that."]}, "run_times": {"this_property": ["Our DFT code, r²SCAN+U single point with density of states, 2 runs (60 atoms, 45 k-points, 240-point k-mesh for the density of states, spin-polarised): 8.0 to 9.2 min each on 16 vCPUs (AMD EPYC).", "Of these, the runs added for the analysis of the shells (methods run: r²SCAN+U) used 2.1 vCPU-hours.", "Of these, the runs added for the analysis of the band edges (methods run: r²SCAN+U) used 2.5 vCPU-hours.", "A calculation may also rest on runs that weren't added for it."]}}